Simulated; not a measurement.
{"title": "On NiCl₂(10-14) with one added NiCl₂ unit, one Ni atom takes 2 C₂H₅ in exchange for the surface's halide", "sort": "ligand exchange", "process": "A model of a step in thermal atomic layer etching. Materials and reagents are varied systematically, so this pair needn't be a known or workable etch.", "surface": "NiCl₂(10-14) with one added NiCl₂ unit. The reacting atom is the added Ni. As prepared it has 4 Cl as neighbours, of which 1 Cl is terminal. But the starting surface here is a rebuilt form that a search found, 0.07 eV below the prepared one in r²SCAN+rVV10, in which the Ni atom has moved 2.9 Å and has 4 Cl as neighbours.", "notation": "Each energy is that of its equation's right side less the left, so it's negative where energy is released. What isn't in square brackets is a gas.", "series": [{"series": "On chlorides, heavier halides and chlorinated surfaces, a metal atom takes 2 C₂H₅ in exchange for the surface's halide", "what_changes": "the surface", "here": "NiCl₂(10-14) with one added NiCl₂ unit"}, {"series": "On NiCl₂(10-14) with one added NiCl₂ unit, one Ni atom takes 2 of an anionic ligand in exchange for the surface's halide", "what_changes": "the ligand", "here": "C₂H₅"}, {"series": "On NiCl₂(10-14) with one added NiCl₂ unit, one Ni atom takes one C₂H₅ after another", "what_changes": "their number", "here": 2}, {"series": "On chlorides, heavier halides and chlorinated surfaces, a metal atom takes as many C₂H₅ as its valence", "what_changes": "the surface", "here": "NiCl₂(10-14) with one added NiCl₂ unit"}], "method": {"slab": "The slab was cut from the crystal, at r²SCAN+rVV10's lattice, as a stoichiometric and nonpolar one whose ending the learned potential PET-MAD chose. Both its sides were relaxed in r²SCAN+rVV10 before its lowest atoms were held. One formula unit was then put on top, in the lowest place that the potential found, as a model of a rough surface. Its ions start in high spin, all parallel. The searches for lower electronic states keep that order, and no Hubbard U is used. For this record DFT relaxed all but the 18 held atoms of the slab's 75 (Ni₂₅Cl₅₀), in a periodic cell of 12.48 by 12.48 Å at 112° (1.44 nm²) that is 30 Å high.", "dft": "Plane-wave PAW DFT in our DFT code, with a cutoff of 570 eV (around which the plane waves fade out), the Γ point alone, Gaussian smearing of 0.02 eV and a dipole correction. Each gas is one molecule in a box, at the same cutoff. Structures were converged on r²SCAN+rVV10's own forces, to 0.03 eV/Å unless a doubt says otherwise, by our optimiser, in which a learned potential only chooses the next point. Each energy is then a single point with a search for lower electronic states, magnetic ones included. The values in HSE06-D3(BJ), rev-vdW-DF2, RPBE and ωB97M-V are such single points on r²SCAN+rVV10's structures, and not those methods' own minima or saddles. RPBE has no dispersion term, so can put a state that dispersion binds, as it does a large adsorbed molecule, far too high.", "search": "Each changed surface was searched with the potential PET-MAD-S 1.6, learned from r²SCAN without spin, with D3(BJ) added, in 288 to 576 relaxations from random starts, short hot dynamics, ligands placed anew and hops of anions. That potential was shown Mg in place of Ni, and Zn for the reacting atom, and in a second search Ni itself there, for low spin. The lowest forms were then annealed and ranked again by a second learned potential, for further starts. Only forms in which every ligand is whole and bonded to the reacting atom, and no other metal atom has moved by over 1.6 Å, were counted. Those counts include a deeper search, from new starts and with more moves of anions, for the surface with 2 C₂H₅ on its Ni atom and 2 Cl fewer and the surface without its Ni atom and 2 Cl. The vacancy was also searched without the limit on moves, which gained 0.1 eV at most. More starts were then made from these states' forms and their relatives' (with other ligands, or more or fewer, on this slab or a like one), and most were first relaxed and ranked with a second learned potential. Such a start led DFT to the given form of [the starting surface]. This record's counts and times leave out that ranking, and the starts that weren't kept. Molecules' shapes and spins were searched with the learned potential OrbMol-v2. DFT relaxed the lowest one or few of each, and its own lowest is given. A lower form may exist.", "crystal": "The bulk crystal is NiCl₂ in the space group R-3m, relaxed in r²SCAN+rVV10, with a 7×7×7 mesh of k-points. It starts as a ferromagnet, and its largest moment in μB ends at 1.7 in HSE06-D3(BJ), 1.5 in RPBE, 1.4 in rev-vdW-DF2, 1.6 in r²SCAN+rVV10 and 1.7 in ωB97M-V."}, "known_errors": ["This sort missed our check against the temperatures at which chlorosilanes and TiCl₄ begin to etch fluoride powders, which tests only an order. Over 17 cases, the energy of an atom's whole removal from one flat face in r²SCAN+rVV10 put 28 of 38 like pairs (74%) in the measured order, where the mark was 75% and chance gives 50%. Those cases rest on seven slabs, and no other ligand or sort of surface was tested.", "A search with twice the effort and another seed led DFT to a form of one of the changed surfaces over 0.1 eV lower in 11 of 46 repeated cases (by up to 1.33 eV). Those repeats were made without any deeper search. On halides, slabs with 1.5 to 2.1 times the atoms changed 12 cases' energies by 0.076 eV on average (2.1% of their mean size), and by at most 0.22. VASP, on the same structures and where it found the same total moments, changed 26 cases' energies by 0.035 eV on average (1.3% of their mean size), and by at most 0.18. A finer k-mesh changed 24 cases' energies by 0.007 eV on average (0.2% of their mean size), and by at most 0.08.", "With two or more ligands on the atom, one search alone can miss a far lower form. ", "Molecules and crystals passed our check of the changes between like cases, against measured or tabulated enthalpies, which include the vibrations that these energies lack. r²SCAN+rVV10's mean errors, with their shares of the enthalpies' mean size, were 0.17 eV (5%) for 19 sublimations of halides, 0.10 eV (9%) for 13 gaseous dimers and adducts, 0.31 eV (33%) for 9 gas reactions that each exchange two to four F for Cl (half of it from InF₃ alone) and 0.33 eV (35%) for 4 reactions that form gaseous acetylacetonates. In the first two groups its values mostly lie above the enthalpies. On r²SCAN+rVV10's structures the four shares were 4, 8, 50 and 52% in HSE06-D3(BJ); 11, 10, 39 and 46% in rev-vdW-DF2; 43, 42, 41 and 53% in RPBE; 4, 5, 35 and 24% in ωB97M-V.", "Energies are electronic ones, extrapolated to no smearing, with no zero-point, thermal or entropy terms and no spin–orbit coupling. They hold for this slab and coverage, and the slab's size wasn't varied for this case.", "These are differences between minima. No barrier was calculated, nor any decomposition of the ligands, and each gas is the one written molecule, though some would condense or form larger ones."], "values": [{"quantity": "energy to take up the last ligand from its acid", "definition": "[the surface with 1 C₂H₅ on its Ni atom and 1 Cl fewer] + C₂H₆ → [the surface with 2 C₂H₅ on its Ni atom and 2 Cl fewer] + HCl", "eV": {"r²SCAN+rVV10": 1.68, "HSE06-D3(BJ)": 1.85, "rev-vdW-DF2": 1.47, "RPBE": 1.61}, "agreement": "The 3 methods with dispersion agree on the sign, and span 0.38 eV, or 23% of r²SCAN+rVV10's value. RPBE, without dispersion, has the same sign as r²SCAN+rVV10."}, {"quantity": "energy for the atom to leave with its ligands", "definition": "[the surface with 2 C₂H₅ on its Ni atom and 2 Cl fewer] → [the surface without its Ni atom and 2 Cl] + Ni(C₂H₅)₂", "eV": {"r²SCAN+rVV10": 1.56, "HSE06-D3(BJ)": 1.27, "rev-vdW-DF2": 1.53, "RPBE": 0.6}, "agreement": "The 3 methods with dispersion agree on the sign, and span 0.29 eV, or 19% of r²SCAN+rVV10's value. RPBE, without dispersion, has the same sign as r²SCAN+rVV10."}, {"quantity": "energy for the atom to leave as its plain halide", "definition": "[the starting surface] → [the surface without its Ni atom and 2 Cl] + NiCl₂", "eV": {"r²SCAN+rVV10": 1.54, "HSE06-D3(BJ)": 1.44, "rev-vdW-DF2": 1.03, "ωB97M-V": 1.49}}, {"quantity": "energy of the whole removal from this site", "definition": "[the starting surface] + 2 C₂H₆ → [the surface without its Ni atom and 2 Cl] + Ni(C₂H₅)₂ + 2 HCl", "eV": {"r²SCAN+rVV10": 4.52, "HSE06-D3(BJ)": 4.82, "rev-vdW-DF2": 3.41, "RPBE": 2.95, "ωB97M-V": 4.88}, "agreement": "The 4 methods with dispersion agree on the sign, and span 1.47 eV, or 33% of r²SCAN+rVV10's value. RPBE, without dispersion, has the same sign as r²SCAN+rVV10."}, {"quantity": "energy of the whole removal from the bulk crystal", "definition": "[one Ni atom's share of the bulk crystal] + 2 C₂H₆ → Ni(C₂H₅)₂ + 2 HCl", "eV": {"r²SCAN+rVV10": 5.59, "HSE06-D3(BJ)": 5.94, "rev-vdW-DF2": 4.41, "RPBE": 3.71, "ωB97M-V": 6.01}, "agreement": "The 4 methods with dispersion agree on the sign, and span 1.60 eV, or 29% of r²SCAN+rVV10's value. RPBE, without dispersion, has the same sign as r²SCAN+rVV10."}], "notes": ["With 1 C₂H₅, the Ni atom has moved 3.2 Å from its place in the rebuilt surface.", "With 2 C₂H₅, the Ni atom has moved 2.0 Å from its place in the rebuilt surface.", "In rev-vdW-DF2 a slab has next to no gap where r²SCAN+rVV10 gives it one, so those values are less sure.", "RPBE's values are less sure, since the program warned of the starting surface (lower energy magnetic state)."], "states": {"about": "All of these are r²SCAN+rVV10's, unless a key names another method. An atom's number is its place in the cell, and a bonded neighbour is any atom within about 1.3 times the sum of the covalent radii. Atoms' moments are Hirshfeld's. A slab's gap and edges are those of the whole thin slab at its k-points, surface states and underside included, so they aren't the material's own. Where a molecule has no bound empty level, its LUMO is a state of its box. The dipole is the whole cell's, and is positive where its positive end is on top. Numbers differ from state to state. Positions are those of the reacting atom, its ligands and their bonded neighbours, or of the atoms around a vacancy, with the vacuum along +z.", "each": [{"state": "the starting surface", "formula": "Ni₂₅Cl₅₀", "other_starts_relaxed_by_dft_lie_higher_by_eV": [0.07], "bonded_neighbours_Å": {"Ni73": "Cl74 2.17, Cl75 2.17, Cl66 2.31, Cl57 2.39"}, "bonds_that_tie_it_to_the_surface_Å": {"Ni73": [2.17, 2.17, 2.31, 2.39]}, "bader_charges_e": {"Ni73": 1.08}, "moments_muB": {"cell": 50.0, "Ni73": 1.66, "sizes on the other Ni": "1.59 to 1.62"}, "gap_eV": {"r²SCAN+rVV10": 1.29, "HSE06-D3(BJ)": 3.14}, "band_edges_from_the_vacuum_eV": {"r²SCAN+rVV10": {"highest_filled": -6.88, "lowest_empty": -5.59}, "HSE06-D3(BJ)": {"highest_filled": -7.68, "lowest_empty": -4.53}}, "dipole_e_Å": -0.1, "positions_Å": "Cl57 4.58 16.04 13.82; Cl66 2.78 13.38 14.08; Ni73 3.72 14.78 15.66; Cl74 5.49 13.60 16.13; Cl75 1.97 15.98 16.12"}, {"state": "the surface with 1 C₂H₅ on its Ni atom and 1 Cl fewer", "formula": "Ni₂₅C₂H₅Cl₄₉", "other_starts_relaxed_by_dft_lie_higher_by_eV": [0.0, 0.48, 0.48, 0.48, 0.6, 0.67], "bonded_neighbours_Å": {"Ni73": "H80 1.61, C75 1.87, C76 2.07, Cl74 2.14, Cl61 2.25"}, "bonds_that_tie_it_to_the_surface_Å": {"Ni73": [2.14, 2.25]}, "ligands'_bonds_to_metal_atoms_Å": ["C₂H₅: C75–Ni73 1.87, C76–Ni73 2.07, H80–Ni73 1.61"], "rise_from_its_starting_place_Å": 0.17, "bader_charges_e": {"Ni73": 0.64, "C75": -0.11, "sum over the ligands": 0.04}, "moments_muB": {"cell": 48.0, "Ni73": 0.21, "sizes on the other Ni": "1.51 to 1.62"}, "gap_eV": {"r²SCAN+rVV10": 1.38, "HSE06-D3(BJ)": 3.11}, "dipole_e_Å": 0.55}, {"state": "the surface with 2 C₂H₅ on its Ni atom and 2 Cl fewer", "formula": "Ni₂₅C₄H₁₀Cl₄₈", "other_starts_relaxed_by_dft_lie_higher_by_eV": [0.02, 0.05, 0.11, 0.25, 0.43, 0.96], "bonded_neighbours_Å": {"Ni73": "C74 1.90, C81 1.91, Cl66 2.41, Cl61 2.54"}, "bonds_that_tie_it_to_the_surface_Å": {"Ni73": [2.41, 2.54]}, "ligands'_bonds_to_metal_atoms_Å": ["C₂H₅: C74–Ni73 1.90", "C₂H₅: C81–Ni73 1.91"], "rise_from_its_starting_place_Å": -0.14, "bader_charges_e": {"Ni73": 0.59, "C74": -0.12, "sum over the ligands": -0.29}, "moments_muB": {"cell": 48.0, "Ni73": 0.48, "sizes on the other Ni": "1.35 to 1.62"}, "gap_eV": {"r²SCAN+rVV10": 0.77, "HSE06-D3(BJ)": 2.38}, "band_edges_from_the_vacuum_eV": {"r²SCAN+rVV10": {"highest_filled": -5.43, "lowest_empty": -4.66}, "HSE06-D3(BJ)": {"highest_filled": -6.04, "lowest_empty": -3.66}}, "dipole_e_Å": 0.34, "positions_Å": "Cl61 5.49 11.36 13.80; Cl66 2.75 13.19 13.77; Ni73 4.37 12.86 15.52; C74 5.79 12.48 16.73; C75 5.50 11.10 17.31; H76 5.90 13.23 17.51; H77 6.69 12.48 16.11; H78 5.38 10.34 16.53; H79 4.60 11.10 17.92; H80 6.33 10.78 17.95; C81 3.73 14.16 16.76; C82 2.46 14.90 16.41; H83 4.55 14.86 16.96; H84 3.58 13.58 17.68; H85 1.62 14.24 16.16; H86 2.63 15.61 15.58; H87 2.14 15.54 17.24"}, {"state": "C₂H₆", "formula": "C₂H₆", "bonded_neighbours_Å": {"H1": "C2 1.09"}, "bader_charges_e": {"H1": -0.02, "C2": 0.06}}, {"state": "HCl", "formula": "HCl", "bonded_neighbours_Å": {"H1": "Cl2 1.28"}, "bader_charges_e": {"H1": 0.29, "Cl2": -0.29}}, {"state": "the surface without its Ni atom and 2 Cl", "formula": "Ni₂₄Cl₄₈", "other_starts_relaxed_by_dft_lie_higher_by_eV": [0.0], "bonded_neighbours_Å": {"Cl57": "Ni16 2.41, Ni22 2.41, Ni23 2.41", "Cl65": "Ni22 2.30, Ni23 2.30", "Ni22": "Cl64 2.30, Cl65 2.30, Cl46 2.32, Cl55 2.41, Cl57 2.41", "Ni23": "Cl60 2.30, Cl65 2.30, Cl48 2.32, Cl72 2.41, Cl57 2.41", "Cl72": "Ni19 2.41, Ni23 2.41, Ni24 2.41", "Ni24": "Cl60 2.30, Cl61 2.30, Cl58 2.32, Cl72 2.41, Cl59 2.41", "Ni19": "Cl53 2.38, Cl50 2.39, Cl51 2.39, Cl58 2.39, Cl48 2.39, Cl72 2.41"}, "moments_muB": {"cell": 48.0, "sizes on the other Ni": "1.59 to 1.62"}, "gap_eV": {"r²SCAN+rVV10": 1.77, "HSE06-D3(BJ)": 3.66}, "dipole_e_Å": -0.01, "positions_Å": "Ni19 12.09 2.51 11.15; Ni22 6.80 3.92 13.48; Ni23 9.66 1.99 13.48; Ni24 12.52 0.06 13.48; Cl57 9.17 4.35 13.55; Cl65 7.41 1.73 13.86; Cl72 12.03 2.42 13.55"}, {"state": "Ni(C₂H₅)₂", "formula": "NiC₄H₁₀", "other_starts_relaxed_by_dft_lie_higher_by_eV": [0.85], "bonded_neighbours_Å": {"Ni1": "H6 1.63, H15 1.63, C2 1.86, C9 1.86, C3 2.06, C10 2.06"}, "bader_charges_e": {"Ni1": 0.46, "C2": -0.15, "C9": -0.15}, "homo_lumo_gap_eV": {"r²SCAN+rVV10": 3.61, "HSE06-D3(BJ)": 4.91}, "positions_Å": "Ni1 8.90 7.73 8.33; C2 10.03 8.16 9.74; C3 10.73 7.07 8.99; H4 9.67 7.91 10.73; H5 10.48 9.14 9.70; H6 10.12 6.68 8.04; H7 10.86 6.14 9.54; H8 11.67 7.36 8.51; C9 7.39 8.81 8.43; C10 7.18 7.95 7.23; H11 7.56 9.87 8.25; H12 6.74 8.63 9.28; H13 7.16 8.48 6.27; H14 6.34 7.25 7.29; H15 8.08 7.18 7.03"}, {"state": "NiCl₂", "formula": "NiCl₂", "bonded_neighbours_Å": {"Ni1": "Cl3 2.04, Cl2 2.04"}, "bader_charges_e": {"Ni1": 0.99, "Cl3": -0.49}, "moments_muB": {"molecule": 2.0, "Ni1": 1.55, "Cl2": 0.22, "Cl3": 0.22}}]}, "run_times": ["r²SCAN+rVV10 relaxation in our DFT code, with the learned potential PET-MAD choosing the steps, 19 runs (72 to 87 atoms): 136 to 1,817 s each on 16 vCPUs (AMD EPYC, Intel Xeon, Intel Xeon 6975P-C).", "r²SCAN+rVV10 single point in our DFT code, with a search for lower electronic states, 19 runs (72 to 87 atoms): 109 to 458 s each on 16 vCPUs (AMD EPYC, AMD EPYC 9755, Intel Xeon, Intel Xeon 6975P-C).", "search for low forms with the learned potential PET-MAD and D3(BJ), 9 runs (72 to 87 atoms): 557 to 1,802 s each on 16 vCPUs (AMD EPYC, Intel Xeon).", "search for low forms with the learned potential PET-MAD and D3(BJ) (75 atoms): 799 s on 32 vCPUs (AMD EPYC).", "rev-vdW-DF2 single point in our DFT code, with a search for lower electronic states, 4 runs (72 to 87 atoms): 93 to 314 s each on 16 vCPUs (AMD EPYC, AMD EPYC 9755).", "RPBE single point in our DFT code, with a search for lower electronic states, 4 runs (72 to 87 atoms): 63 to 140 s each on 16 vCPUs (AMD EPYC, AMD EPYC 9755, Intel Xeon).", "HSE06-D3(BJ) single point in our DFT code, with a search for lower electronic states, 3 runs (75 to 87 atoms): 23 to 33 s each on one H100.", "ωB97M-V single point in our DFT code, with a search for lower electronic states, 2 runs (75 to 81 atoms): 65 to 81 s each on one H100.", "anneals by molecular dynamics, and relaxations with a learned potential, and not DFT, 4 runs (72 to 87 atoms): 84 to 134 s each on one shared H100.", "search for a molecule's low forms with the learned potential OrbMol-v2, 4 runs (2 to 15 atoms): 9 to 126 s each on 8 vCPUs (AMD EPYC, Intel Xeon).", "r²SCAN+rVV10 relaxation of a molecule in our DFT code, with the learned potential OrbMol-v2 choosing the steps, 5 runs (2 to 15 atoms): 13 to 533 s each on 16 vCPUs (AMD EPYC, Intel Xeon).", "r²SCAN+rVV10 single point of a molecule in our DFT code, with a search for lower electronic states, 4 runs (2 to 15 atoms): 37 to 128 s each on 8 vCPUs (AMD EPYC, AMD EPYC 9755).", "rev-vdW-DF2 single point of a molecule in our DFT code, with a search for lower electronic states, 4 runs (2 to 15 atoms): 21 to 89 s each on 8 vCPUs (AMD EPYC, AMD EPYC 9755).", "RPBE single point of a molecule in our DFT code, with a search for lower electronic states, 4 runs (2 to 15 atoms): 9 to 37 s each on 8 vCPUs (AMD EPYC, AMD EPYC 9755).", "HSE06-D3(BJ) single point of a molecule in our DFT code, with a search for lower electronic states, 2 runs (2 to 8 atoms): 17 to 24 s each on 8 vCPUs (AMD EPYC).", "ωB97M-V single point of a molecule in our DFT code, with a search for lower electronic states, 2 runs (2 to 8 atoms): 60 to 65 s each on 8 vCPUs (AMD EPYC).", "HSE06-D3(BJ) single point in our DFT code, with a search for lower electronic states (72 atoms): 20 s on one H200.", "ωB97M-V single point in our DFT code, with a search for lower electronic states (72 atoms): 67 s on one H200.", "r²SCAN+rVV10 single point of a molecule in our DFT code, with a search for lower electronic states (15 atoms): 152 s on 16 vCPUs (Intel Xeon).", "HSE06-D3(BJ) single point of a molecule in our DFT code, with a search for lower electronic states (15 atoms): 174 s on 16 vCPUs (Intel Xeon).", "ωB97M-V single point of a molecule in our DFT code, with a search for lower electronic states (15 atoms): 815 s on 16 vCPUs (AMD EPYC 9755).", "HSE06-D3(BJ) single point of a molecule in our DFT code, with a search for lower electronic states (3 atoms): 13 s on one H200.", "ωB97M-V single point of a molecule in our DFT code, with a search for lower electronic states (3 atoms): 22 s on one H200.", "r²SCAN+rVV10 single point of the bulk crystal in our DFT code, with a search for lower electronic states (3 atoms): 4 s on 16 vCPUs (AMD EPYC).", "rev-vdW-DF2 single point of the bulk crystal in our DFT code, with a search for lower electronic states (3 atoms): 5 s on 16 vCPUs (AMD EPYC).", "RPBE single point of the bulk crystal in our DFT code, with a search for lower electronic states (3 atoms): 4 s on 16 vCPUs (AMD EPYC).", "HSE06-D3(BJ) single point of the bulk crystal in our DFT code, with a search for lower electronic states (3 atoms): 46 s on 16 vCPUs (AMD EPYC).", "ωB97M-V single point of the bulk crystal in our DFT code, with a search for lower electronic states (3 atoms): 14 s on one H200."]}